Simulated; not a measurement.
{"formula": "LaGaO3", "space_group": "R-3c", "property": "dielectric response", "method": {"name": "r²SCAN perturbation theory, at 0 K", "program": "dft", "known_error": "In our tests against measurements, in r²SCAN, electronic permittivities of main-group and closed-shell compounds were typically 4% too high (65 crystals), and static ones from 20 to 40 were 16% off (20, mostly measured at room temperature)."}, "notes": ["The indices and the reflectance, at normal incidence, hold well below the gap and above the vibrations, and the polarisability is by Clausius and Mossotti's relation. A single permittivity is a mean over directions, and the single index and the reflectance follow from the mean electronic permittivity. The principal indices are listed lowest first, and the birefringence is their spread.", "Tensors have x along a and y in the plane of a and b, and a Born tensor is that of the atom at its site's listed position, with a row for each direction of the field.", "The listed frequencies are harmonic, at Γ and transverse, with each degenerate set given once. Stability away from Γ wasn't calculated.", "The remaining notes are on the crystal's structure and ground state.", "The gap in r²SCAN is typically 20 to 30% too narrow, by our tests."], "structure": {"cell": {"a": 5.531, "c": 13.351}, "sites": [["La", "6a", 0, 0, 0.25], ["Ga", "6b", 0, 0, 0], ["O", "18e", 0.4389, 0, 0.25]], "relaxed_in": "r²SCAN", "starting_structure": "a calculated one from the Materials Project"}, "values": {"static_permittivity": 30.8, "electronic_permittivity": 4.65, "ionic_permittivity": 26.1, "refractive_index": 2.16, "principal_refractive_indices": [2.121, 2.173, 2.173], "birefringence": 0.052, "reflectance_below_the_gap": 0.134, "electronic_polarisability_Å3_per_formula_unit": 7.72, "static_permittivity_tensor": [[25.3, 0, 0], [0, 25.3, 0], [0, 0, 41.6]], "electronic_permittivity_tensor": [[4.72, 0, 0], [0, 4.72, 0], [0, 0, 4.5]], "born_charges_e": [{"site": "La", "mean": 4.3, "tensor": [[4.46, 0, 0], [0, 4.46, 0], [0, 0, 3.98]]}, {"site": "Ga", "mean": 3.33, "tensor": [[3.38, 0.13, 0], [-0.13, 3.38, 0], [0, 0, 3.24]]}, {"site": "O", "mean": -2.54, "tensor": [[-2.6, 0, 0], [0, -2.62, -0.2], [0, -0.21, -2.41]]}], "infrared_active_frequencies_cm-1": [121, 160, 239, 259, 292, 312, 559, 603], "permittivity_that_each_adds": [9.42, 6.2, 1.26, 2.78, 0.13, 5.97, 0.18, 0.17], "other_optical_frequencies_cm-1": [37, 118, 167, 279, 291, 382, 397, 409, 442, 719], "highest_polar_longitudinal_frequency_cm-1": 661}, "measured": ["Measured on LaGaO3 (Pnma): static permittivity 27 (by microwave measurement, on a polycrystal).", "Measured on LaGaO3 (Pnma): static permittivity 25 (single crystal)."], "ground_state": {"method": "r²SCAN", "program": "dft", "energy_above_hull_meV_per_atom": 0, "magnetic_order": "none"}, "notes_on_the_results": {"notes": ["Of the 26.1 that the ions add to the mean permittivity, 9.42 comes from the vibration at 121 cm⁻¹ (kinetic energy 43% La, 40% O and 17% Ga), 6.20 from that at 160 cm⁻¹ (41% La, 31% O and 28% Ga) and 5.97 from that at 312 cm⁻¹ (74% O and 26% Ga). The polar vibrations' mean frequency, weighted by what each adds and taken over inverse squares, is 160 cm⁻¹.", "The lowest optical vibration's kinetic energy is 84% O and 16% La, and the highest one's 100% O.", "The structure's symmetry forbids piezoelectricity."]}, "run_times": {"this_property": ["r²SCAN DFPT Γ-point phonons, permittivity and Born charges with their ground state (10 atoms, 80 k-points, 96-point k-mesh for the field's response in a reduced basis): 2.2 min on 16 vCPUs (Intel Xeon)."]}}